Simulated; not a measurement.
{"formula": "K5PaS5", "space_group": "C2/m", "property": "relaxed structure and formation energy", "method": {"name": "r²SCAN+rVV10", "program": "dft", "known_error": "On compounds of Pa to Cm in our tests, with or without rVV10, it missed over 50 measured formation enthalpies by 0.07 to 0.08 eV per atom and 147 volumes by 2.2% on average. Its competing phases and elements may have used any of our builds. Put on one zero, their energies agreed within 0.13 meV per atom in nine of ten, but about one magnetic run in fifty ended in another state."}, "notes": ["A learned potential took the relaxation's first steps, and DFT finished it. No distortion of lower symmetry was looked for, except any that an order of spins or orbitals brings, so the crystal may be unstable against one.", "The values with spin–orbit coupling rest on a further run, with no atom moved. All the others leave it out. With Pa to Cm we haven't tested the coupling's effect on the formation energy against measurement, and it can differ much between functionals and between programs.", "The hull is built from a list of measured and predicted phases of these elements, in the same method. Most of those were relaxed by a learned potential and then loosely by DFT, which in a few left the potential's cell as it was.", "In our tests the cohesive energies of Th to Cm missed by up to 1 eV per atom.", "A label such as K1 counts that element's sites, in the structure's order.", "The formation energy is relative to bcc K, tetragonal Pa and orthorhombic S₈.", "Our list of phases has no other structure of this formula, so none was compared.", "Few compounds of Pa have been made, so a missing competing phase is likelier than usual.", "Protactinium has no stable isotope, so this crystal is radioactive.", "The gap in r²SCAN+rVV10 is typically 20 to 30% too narrow, by our tests.", "With spin–orbit coupling a gap in r²SCAN+rVV10 is usually too narrow, so it needn't be nearer the real one than the gap without."], "structure": {"cell": {"a": 14.383, "b": 5.861, "c": 8.523, "beta": 109.24}, "sites": [["K", "2a", 0, 0, 0], ["K", "4i", 0.3027, 0, 0.1834], ["K", "4i", 0.3243, 0, 0.6538], ["Pa", "2c", 0, 0, 0.5], ["S", "2d", 0, 0.5, 0.5], ["S", "4i", 0.133, 0, 0.3533], ["S", "4i", 0.1408, 0, 0.7934]], "relaxed_in": "r²SCAN+rVV10", "before_relaxation": {"source": "a calculated one from the Alexandria database", "space_group": "C2/m", "cell": {"a": 14.595, "b": 5.902, "c": 8.643, "beta": 108.73}, "sites": [["K", "2a", 0, 0, 0], ["K", "4i", 0.3045, 0, 0.1851], ["K", "4i", 0.3218, 0, 0.6459], ["Pa", "2c", 0, 0, 0.5], ["S", "2d", 0, 0.5, 0.5], ["S", "4i", 0.1304, 0, 0.3505], ["S", "4i", 0.1386, 0, 0.7879]]}}, "values": {"formation_energy_eV_per_atom": -1.58, "energy_above_hull_meV_per_atom": 40, "cohesive_energy_eV_per_atom": 4.02, "band_gap_eV": 2.19, "gap_is_direct": true, "least_direct_gap_eV": 2.19, "density_g_per_cm3": 2.87, "volume_Å3_per_atom": 30.83, "magnetic_order": "none", "formation_energy_with_spin_orbit_eV_per_atom": -1.585, "band_gap_with_spin_orbit_eV": 1.99, "least_direct_gap_with_spin_orbit_eV": 2.0, "dimensions_of_bonding": 3, "is_polar": false, "nearest_neighbours_Å": {"Pa–S": 2.61, "K–S": 2.99}, "neighbours": {"K1": "4 S (2 at 2.99 and 2 at 3.09 Å) [KS₄ square, angles 75 to 105°]", "K2": "5 S at 3.03 to 3.37 Å [distorted KS₅ square pyramid]", "K3": "5 S at 3.00 to 3.23 Å", "Pa": "6 S (2 at 2.61, 2 at 2.65 and 2 at 2.93 Å) [PaS₆ octahedron, uneven bonds]", "S1": "2 Pa at 2.93 Å and 4 K at 3.21 Å", "S2 and S3": "1 Pa at 2.61 to 2.65 Å and 5 K at 2.99 to 3.37 Å"}, "shortest_distances_of_other_pairs_Å": {"K–K": 3.92}, "lowest_mixture_of_other_formulas": [{"formula": "K3PaS4", "space_group": "P2/c", "share_of_atoms": 0.727, "formation_energy_eV_per_atom": -1.751, "structure_is_by_analogy": true}, {"formula": "K2S", "space_group": "Fm-3m", "share_of_atoms": 0.273, "formation_energy_eV_per_atom": -1.27, "structure_is_from": "the Materials Project"}], "energy_above_that_mixture_meV_per_atom": 40}, "notes_on_the_results": {"notes": ["Through its 6 S, Pa shares corners with 2 Pa (Pa–S–Pa 180°). That count leaves out K.", "The relaxed crystal is itself among the listed phases, one from Alexandria.", "No moments survive from a start with parallel spins.", "The band gap is direct, at the zone-boundary point k = (0.5, 0.5, 0). The valence bands are as high at the zone-boundary point k = (1, 0, −0.5), to within 0.01 eV. Here k is in the reciprocal axes of the conventional cell."]}, "run_times": {"relaxation_and_ground_state": ["The learned potential PET-MAD, first guess at the structure, which DFT may not use (11 atoms): 10 s on 4 vCPUs (AMD EPYC).", "r²SCAN+rVV10 single point, 2 runs (11 atoms, 30 k-points): 11 s and 20 s (spin-polarised) on 4 vCPUs (Intel Xeon).", "r²SCAN+rVV10 single point (11 atoms, 135 k-points): 6 s on 16 vCPUs (AMD EPYC).", "r²SCAN+rVV10 relaxation (11 atoms, 30 k-points, 4 steps): 5 s on 16 vCPUs (AMD EPYC).", "r²SCAN+rVV10 single point with band energies, 2 runs (11 atoms, 36 k-points): 9 s (bands at 87 k-points) and 10 s (bands at 39 k-points) on 16 vCPUs (Intel Xeon).", "r²SCAN+rVV10 single point with band energies (11 atoms, 36 k-points, bands at 10 k-points): 13 s on 4 vCPUs (Intel Xeon).", "r²SCAN+rVV10+SOC single point with band energies, 2 runs (11 atoms, 30 k-points): 8 s (with a search for the band edges over many further k-points) and 13 s (bands at 9 k-points) on 16 vCPUs.", "Together these used 17 vCPU-minutes."]}}